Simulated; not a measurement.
{"formula": "Y4Mg3Ru2", "space_group": "P2/m", "property": "surface energy and work function", "of": {"face": "(1 0 0)", "terminations": ["Mg, with Y at 0.63 Å beneath it as cut", "Y, with Mg at 1.36 Å beneath it as cut"]}, "method": {"name": "r²SCAN on a slab", "program": "dft", "known_error": "In our r²SCAN tests, work functions were 0.2 eV too low on average and up to 0.7 (37 faces of 16 crystals), and five elements' mean surface energies within 21% of measurement; compounds' are untested."}, "notes": ["The surface stress is rough: in our test on one face of a metal, it went from 0.8 to 1.9 N/m with the mesh and the thickness.", "The cut breaks 24.6 Y–Mg (3.19 to 3.47 Å), 3.1 Mg–Ru (3.06 Å) and 3.1 Y–Y (3.58 Å) bonds per nm², for the two new faces together.", "The slab's two sides differ, so its energy and stress are their means, and any pair of numbers is in the order of the terminations.", "The slab is bare and stoichiometric. A learned potential (PET-OMat) chose its cut and starting positions, from which r²SCAN relaxed it, with its middle held. A reconstruction may have been missed, and no other thickness was tried."], "structure": {"cell": {"a": 7.357, "b": 3.991, "c": 8.156, "beta": 109.68}, "sites": [["Y", "2m", 0.091, 0, 0.7331], ["Y", "2m", 0.402, 0, 0.1866], ["Mg", "1b", 0, 0.5, 0], ["Mg", "2n", 0.2875, 0.5, 0.5085], ["Ru", "2n", 0.3487, 0.5, 0.8749]], "relaxed_in": "r²SCAN", "starting_structure": "a calculated one, made by putting other elements into a structure from the Materials Project or the Crystallography Open Database and relaxing it with the learned potential PET-OMat", "slab": {"atoms": 18, "thickness_A": 13.9, "surface_cell": {"a": 3.99, "b": 8.16, "gamma": 90.0}}}, "values": {"mean_surface_energy_J_per_m2": 0.78, "work_function_eV": [2.87, 2.64], "mean_tensile_surface_stress_averaged_over_directions_N_per_m": 1.2, "outer_atoms_move_out_from_slab_middle_A": [{"Mg": -0.4}, {"Y": -0.01}]}, "ground_state": {"method": "r²SCAN", "program": "dft", "energy_above_hull_meV_per_atom": 58, "magnetic_order": "none"}, "notes_on_the_results": {"notes": ["Another cut of this face gives 0.76 J/m²."]}, "run_times": {"this_property": ["The learned potential PET-OMat, first guess at the structure, which DFT may not use (9 atoms): 8 s on 4 vCPUs (Intel Xeon).", "The learned potential PET-OMat, screening and relaxations of candidate slabs, 3 runs (at most 112 atoms): from 42 s (1 face) to 4.7 min (14 faces) on 16 vCPUs (AMD EPYC), summing to 6.1 min.", "r²SCAN relaxation in a fixed cell, 5 runs (cell with vacuum): from 39 s (18 atoms, 50 k-points, 7 steps) to 3.6 min (54 atoms, 30 k-points, 7 steps) on 16 vCPUs (Intel Xeon), summing to 9.6 min.", "r²SCAN single point, 10 runs: from 28 s (9 atoms, 1,078 k-points) to 3.2 min (54 atoms, 56 k-points, cell with vacuum) on 16 vCPUs, summing to 11 min.", "Together these used 7.1 vCPU-hours.", "These runs were for 5 cuts of its faces together."]}}